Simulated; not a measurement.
{"step": "cyclo[C(CH2CH3)(SiI)CHCHCHCH]* → cyclo[C(CH2CH3)(Si)CHCHCHCH]* + I*", "face": "CoSi₂(110)", "about": "Part of a network of reactions for the thermal atomic layer deposition of CoSi2 on itself. The slab was cut from the crystal at rev-vdW-DF2's lattice (a = 5.349 Å), and is 7.6 Å thick, with its lowest 60% of atoms held and Co and Si outermost. In rev-vdW-DF2 its surface energy is 16% above that of the lowest face that was tried, (111), at chemical potentials midway between those of the film's equilibria with its two neighbouring solids. In rev-vdW-DF2's tests of this slab with Cl, CO and an adatom, a finer k-mesh than the energies' moved an energy of adsorption by up to 0.03 eV (1.8%), a wider cell (where the site was the same) by 0.02 eV (1.3%), and more held layers by 0.03 eV (1.8%), where the percentages are of those energies' mean size.", "method": "Plane-wave PAW DFT in our DFT code. rev-vdW-DF2 made the structures and vibrations, from starts that learned potentials proposed, and r²SCAN+rVV10, optB88-vdW and RPBE are single points on those structures. optB88-vdW is close kin to rev-vdW-DF2, so their agreement shows little, and RPBE has no dispersion, so it binds large fragments too weakly. A star marks what is adsorbed. Each fragment is alone in its cell on a clean face, where a film that grows is crowded and rough. Energies are electronic, with no zero-point energy unless they say so. The slab is Co30Si60, with its lowest 54 atoms held, in a cell of 1.21 nm² by 27.5 Å, with a dipole correction. Its k-mesh is 2×2 shifted for structures and 3×3 shifted for energies, which are extrapolated from a Gaussian smearing of 0.2 eV. Each energy had a search for lower electronic states. rev-vdW-DF2's also tested for a magnet, and the other methods have spin only where it found one. Wavenumbers are with the slab held still, so by the reduced mass the stretch of a bond to one of its atoms is too low, by up to about half where that atom is much the lighter. Reactants and products are each at their lowest found, and apart, from runs that aren't among those timed here. Atoms count as bonded within 1.22 times the sum of their covalent radii plus 0.1 Å, and hollows of different stacking aren't told apart.", "search": "The learned potential PET-MAD began 18 scans and 40 guesses with the bonds half made, and refined the lowest, which it also tried at 24 other places. Another learned potential climbed from 32 copies of the lowest tops. DFT tried 4 of the lowest paths, and a lower one may exist. Moves between sites and conformers are taken to be faster than the step. One calculator jumped between all these structures, which is the likely cause of any warning on its trajectory's energy.", "known_errors": ["Against 15 barriers of small molecules on Ru, Rh, Ir and NiAl, derived from measurements (three are those of functionals that match molecular beams, one of them RPBE), the mean absolute error was 0.41 eV (46% of the mean size) in rev-vdW-DF2, 0.50 (55%) in r²SCAN+rVV10, 0.35 (39%) in optB88-vdW and 0.16 (18%) in RPBE. On average rev-vdW-DF2 put the 7 from the gas 0.56 eV (77%) too low, the 5 splittings on the surface 0.29 eV (31%) too low and the 3 recombinations 0.28 eV (22%) too high. In rev-vdW-DF2, 29 differences between them of over 0.2 eV (0.87 on average) were 58% off, and 86% had the right sign. So rev-vdW-DF2 missed our pass mark (0.2 eV and 25%, with differences under 50% off and 85% right in sign). RPBE met it. Trends between faces are barely tested. No measured case had a halogen, a precursor or a large ligand, or was on Mo or a silicide.", "A random 162 steps were searched again on PET-MAD alone, about three times as hard and from another seed. In rev-vdW-DF2 its top was over 0.1 eV lower (about 14% of a typical barrier) in 24, and that much higher in 11. Only 10 of the lower ones were converged saddles that lead to the products, and those were at most 0.5 eV lower.", "As a test of the program alone, VASP made r²SCAN+rVV10 single points on the same structures for 1099 steps of smaller fragments without spin. Its barriers differed from our DFT code's by a mean 0.004 eV (0.6% of their mean size), and by at most 0.03."], "outcome": "The top is a saddle that was converged on DFT's forces, with a negative curvature along its mode. DFT relaxations from its two sides gave the structures before and after it. Those could stop at 0.05 eV/Å, so either may be a shelf and no true minimum.", "top_above_the_reactants_eV": {"r²SCAN+rVV10": 0.48, "optB88-vdW": 0.52, "RPBE": 0.4}, "reaction_energy_eV": {"rev-vdW-DF2": -0.26, "r²SCAN+rVV10": -0.42, "optB88-vdW": -0.09, "RPBE": -0.54, "range": "0.45 eV, 137% of their mean size (0.33 eV without RPBE)", "signs": "agree"}, "rates": {"about": "By transition-state theory, at kT/h over the highest in free energy of the top and the two sides, with no tunnelling, diffusion or count of equivalent paths. Where two fragments meet, a constant is per site, and is to be multiplied by both coverages. The adsorbate's atoms vibrate harmonically on a rigid slab, with imaginary modes and those under 50 cm⁻¹ raised to that, which understates the entropy of what is loosely bound.", "°C": [200, 300, 400], "forward": {"rev-vdW-DF2_zero_point_change_to_the_top_eV": -0.01, "rev-vdW-DF2_prefactor_over_the_top_at_300_°C_per_s": "1.6e+13", "log10_rate_constant_per_s": {"rev-vdW-DF2": [8.4, 9.3, 9.9], "r²SCAN+rVV10": [8.0, 9.0, 9.6], "optB88-vdW": [7.6, 8.6, 9.3], "RPBE": [9.0, 9.8, 10.3], "range": [1.4, 1.2, 1.0], "range_without_RPBE": [0.8, 0.7, 0.6]}}, "backward": {"rev-vdW-DF2_zero_point_change_to_the_top_eV": -0.01, "rev-vdW-DF2_prefactor_over_the_top_at_300_°C_per_s": "7.9e+11", "log10_rate_constant_per_s": {"rev-vdW-DF2": [4.4, 5.7, 6.6], "r²SCAN+rVV10": [2.4, 4.0, 5.2], "optB88-vdW": [5.5, 6.6, 7.4], "RPBE": [2.1, 3.8, 5.0], "range": [3.4, 2.8, 2.4], "range_without_RPBE": [3.1, 2.6, 2.2]}}}, "in_rev-vdW-DF2": {"apart": {"cyclo[C(CH2CH3)(SiI)CHCHCHCH]*": "Si to 1 Co and 1 Si; I to 1 Co; C to 1 Si (×2)", "cyclo[C(CH2CH3)(Si)CHCHCHCH]*": "Si to 2 Co and 4 Si", "I*": "I to 1 Co and 1 Si"}, "along_the_path": {"before": {"eV_against_the_top_on_the_structures_mesh": -0.06, "parting_Si9–I10_Å": 2.76, "bonded": "Si to 1 Co and 1 Si; I to 1 Co and 1 Si; C to 1 Co (×2)"}, "top": {"eV_against_the_top_on_the_structures_mesh": 0.0, "parting_Si9–I10_Å": 3.38, "bonded": "Si to 1 Co and 1 Si; I to 1 Co and 1 Si; C to 1 Co (×2)"}, "after": {"eV_against_the_top_on_the_structures_mesh": -0.21, "parting_Si9–I10_Å": 4.52, "bonded": "Si to 2 Co and 2 Si; I to 1 Co and 1 Si; C to 1 Co"}}, "at_the_top": {"bonds_to_the_slab_Å": {"Si9–Co(s)": [2.16], "Si9–Si(s)": [2.3], "I10–Co(s)": [2.72], "I10–Si(s)": [2.8], "C11–Co(s)": [2.24], "C13–Co(s)": [2.24]}, "own_bonds_Å": {"C1–C5": 1.53, "C5–C8": 1.54, "C8–Si9": 1.96, "C8–C11": 1.51, "C11–C13": 1.42, "C13–C15": 1.46, "C8–C17": 1.5, "C15–C17": 1.36}, "bader_charge_e": -0.06, "bader_charges_e": {"C1": 0.02, "C5": 0.06, "C8": -0.54, "Si9": 0.89, "I10": -0.33, "C11": -0.14, "C13": -0.12, "C15": -0.03, "C17": -0.06}, "work_function_eV": {"clean": 5.09, "with_it": 4.27}, "d_band_centre_of_the_bonded_atoms_when_clean_eV": -1.17, "largest_move_of_a_slab_atom_Å": 0.28, "wavenumbers_cm-1": "28i 46 49 60 80 84 97 118 150 153 225 237 265 270 308 399 455 559 572 723 741 773 784 807 824 892 904 950 995 1011 1044 1059 1072 1116 1154 1243 1254 1303 1331 1354 1367 1429 1442 1450 1523 2913 2922 2950 2991 3019 3078 3096 3101 3120", "structure_Å": "C1 0.00 0.00 5.02; H2 -0.79 -0.64 5.43; H3 0.42 0.59 5.84; H4 -0.48 0.71 4.32; C5 1.09 -0.82 4.32; H6 1.57 -1.50 5.05; H7 1.87 -0.15 3.94; C8 0.57 -1.67 3.15; Si9 -0.23 -0.51 1.79; I10 -3.57 -0.24 2.27; C11 1.65 -2.44 2.43; H12 2.69 -2.12 2.52; C13 1.26 -3.80 2.36; H14 1.97 -4.62 2.37; C15 -0.07 -3.92 2.97; H16 -0.64 -4.85 3.00; C17 -0.46 -2.72 3.44; H18 -1.43 -2.50 3.91; Co(s) 0.25 0.62 0.01; Si(s) -0.53 -1.85 -0.05; Co(s) -4.79 -1.29 0.08; Si(s) -4.37 1.00 -0.11; Co(s) 1.44 -3.01 0.27"}}, "run_times": ["a search for a fragment's poses with the learned potential PET-MAD (108 atoms): 1,922 s on 16 vCPUs (Intel Xeon).", "a search for a step's saddles with the learned potential PET-MAD (108 atoms): 1,104 s on 16 vCPUs (AMD EPYC).", "rev-vdW-DF2 search for a saddle and its ends in our DFT code, with the learned potential PET-MAD choosing the steps, 2 runs (108 atoms): 391 to 751 s each on 16 vCPUs (AMD EPYC).", "rev-vdW-DF2 relaxation of a slab in our DFT code (90 atoms): 25 s on 16 vCPUs (AMD EPYC).", "rev-vdW-DF2 single point on a slab in our DFT code, with a search for lower electronic states, 3 runs (90 to 108 atoms): 54 to 509 s each on 16 vCPUs (AMD EPYC, Intel Xeon).", "r²SCAN+rVV10 single point on a slab in our DFT code, with a search for lower electronic states, 2 runs (90 to 108 atoms): 262 to 333 s each on 16 vCPUs (Intel Xeon).", "optB88-vdW single point on a slab in our DFT code, with a search for lower electronic states, 2 runs (90 to 108 atoms): 40 to 86 s each on 16 vCPUs (AMD EPYC).", "RPBE single point on a slab in our DFT code, with a search for lower electronic states, 2 runs (90 to 108 atoms): 65 to 94 s each on 16 vCPUs (AMD EPYC, Intel Xeon).", "searches for saddles and their ends with a learned potential, and not DFT (108 atoms): 29 s on one shared H100.", "rev-vdW-DF2 force constants of an adsorbate by finite differences in our DFT code, 3 runs (108 atoms): 780 to 1,837 s each on 16 vCPUs (AMD EPYC, Intel Xeon)."]}